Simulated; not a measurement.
{"formula": "Cs4Sb2S5", "space_group": "Cm", "property": "effective masses", "method": {"name": "r²SCAN+rVV10 without spin–orbit coupling or phonons, as the bare bands' conductivity masses, averaged over each edge's carriers at 300 K", "program": "The DFT code and BoltzTraP2 26.3.1", "known_error": "We have no test on bands as narrow as its holes', whose masses depend strongly on the functional, and whose real carriers often hop as small polarons, while in our tests the electrons' masses of 12 semiconductors were 8% off HSE06's."}, "notes": ["A carrier's mass is the harmonic mean over directions.", "The distance to the next band is the least at one k-point, among the states within 0.1 eV of the edge.", "Spin–orbit coupling on its heavy atoms can change the masses markedly.", "Coordinates of k are in the reciprocal axes of the conventional cell.", "The remaining notes are on the crystal's structure and ground state.", "The gap in r²SCAN+rVV10 is typically 20 to 30% too narrow, by our tests."], "structure": {"cell": {"a": 11.199, "b": 8.136, "c": 9.634, "beta": 105.75}, "sites": [["Cs", "2a", 0, 0, 0], ["Cs", "2a", 0.1065, 0, 0.5686], ["Cs", "2a", 0.3566, 0, 0.3432], ["Cs", "2a", 0.6805, 0, 0.6275], ["Sb", "2a", 0.4412, 0, 0.8678], ["Sb", "2a", 0.7182, 0, 0.2428], ["S", "2a", 0.6731, 0, 0.9754], ["S", "4b", 0.0996, 0.2714, 0.2863], ["S", "4b", 0.4228, 0.2217, 0.7001]], "relaxed_in": "r²SCAN+rVV10", "starting_structure": "a calculated one from the Alexandria database"}, "values": {"electron_mass_mₑ": 1.9, "electron_masses_by_direction_mₑ": {"along b": 1.6, "at 3° from [101]": 1.6, "at 12° from [10−1]": 2.8}, "electron_density_of_states_mass_mₑ": 2.6, "effective_density_of_conduction_states_at_300_K_per_cm3": 1.1e+20, "conduction_bottom_at": "near k = (0.67, 0, 0.25)", "distance_to_the_next_conduction_band_eV": 0.26, "hole_mass_mₑ": 3.6, "hole_masses_by_direction_mₑ": {"at 5° from the normal to the bc plane": 2.3, "along b": 4.2, "at 5° from c": 6.4}, "hole_density_of_states_mass_mₑ": 3.3, "effective_density_of_valence_states_at_300_K_per_cm3": 1.5e+20, "valence_top_at": "zone-boundary point k = (1, 0, −0.5)", "distance_to_the_next_valence_band_eV": 0.18}, "ground_state": {"method": "r²SCAN+rVV10", "program": "dft", "energy_above_hull_meV_per_atom": 23, "magnetic_order": "none"}, "run_times": {"this_property": ["r²SCAN+rVV10 single point with band energies, 5 runs (11 atoms, 30 k-points): from 7 s (bands at 46 k-points) to 56 s (bands at 282 k-points) on 16 vCPUs, summing to 2.8 min.", "r²SCAN+rVV10 single point with band energies (11 atoms, 30 k-points, bands at 1 k-point): 27 s on 4 vCPUs (Intel Xeon).", "BoltzTraP2, band interpolation and Boltzmann transport (11 atoms, 7 bands, 560 irreducible k-points): 5 s on 4 vCPUs (AMD EPYC).", "Together these used 46 vCPU-minutes."]}}